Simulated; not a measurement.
{"formula": "AgAl5Te8", "space_group": "C2", "property": "spin–orbit splittings at the band edges", "method": {"name": "r²SCAN with spin–orbit coupling", "program": "dft", "known_error": "In our tests on 11 semiconductors with no atom heavier than tellurium, r²SCAN's split-off energies were typically 5% under the measured ones (in Carrier and Wei, arXiv:cond-mat/0403409), while its gaps are usually too narrow, and its spin splittings have had only one test against measurement (Sakano et al., arXiv:1205.3005)."}, "notes": ["The bands, and so the gap, were made self-consistent with spin–orbit coupling, with no atom moved.", "Coordinates of k are in the reciprocal axes of the conventional cell.", "The remaining notes are on the crystal's structure and ground state.", "r²SCAN+rVV10 puts Cu's and Ag's filled d levels too high, so such a compound's gap is typically 0.6 to 1.1 eV too narrow, and can close.", "With spin–orbit coupling a gap in r²SCAN+rVV10 is usually too narrow, so it needn't be nearer the real one than the gap without."], "values": {"r²SCAN_gap_without_the_coupling_eV": 1.22, "r²SCAN_gap_with_the_coupling_eV": 1.07, "valence_top_at": "near k = (0, 0, 0.01)", "conduction_bottom_at": "near k = (0, 0, 0.01)", "valence_split_off_energy_eV": 0.51, "valence_spin_splitting_meV": 0, "valence_spin_splitting_coefficient_α_eV_Å": 0.11, "conduction_spin_splitting_meV": 6, "conduction_spin_splitting_coefficient_α_eV_Å": 0.41}, "structure": {"cell": {"a": 8.554, "b": 11.873, "c": 8.578, "beta": 90.35}, "sites": [["Ag", "2a", 0, 0, 0], ["Al", "2a", 0, 0.4823, 0], ["Al", "2b", 0, 0.0104, 0.5], ["Al", "2b", 0, 0.4946, 0.5], ["Al", "4c", 0.2367, 0.2461, 0.2493], ["Te", "4c", 0.0042, 0.6255, 0.2477], ["Te", "4c", 0.023, 0.1363, 0.7425], ["Te", "4c", 0.2436, 0.8679, 0.4879], ["Te", "4c", 0.2468, 0.3571, 0.989]], "relaxed_in": "r²SCAN+rVV10", "starting_structure": "a guess, made by putting other elements into another crystal's structure, and relaxing or resizing it with learned potentials"}, "ground_state": {"method": "r²SCAN+rVV10", "program": "dft", "energy_above_hull_meV_per_atom": 1, "magnetic_order": "none"}, "notes_on_the_results": {"notes": ["Without the coupling, the valence edge at Γ has three levels within 156 meV. With it, the second pair of levels there lies 107 meV lower than the first, and the third 576 meV lower. That fits one threefold level which the crystal field has split, with a split-off energy of 510 meV, though the levels' orbitals weren't examined.", "Without the coupling, the conduction edge isn't a threefold level that lies clear of the other bands, so it gets no split-off energy.", "Spins at the valence edge: the band's two branches lie within 1 meV of each other. Near Γ they part by 2αk, with a linear coefficient α of 0.11 eV Å roughly along [1 0 1] and under 0.05 across it. The spins point towards the point or away from it, in a radial pattern. Their component along any one axis makes up at most 53% of their squared length, with each direction of k weighted by its splitting squared. Rashba's pattern makes up 15% of the spins' squared length, with the same weights.", "Spins at the conduction edge: the band's two branches lie 6.3 meV apart. The edge lies 0.008 Å⁻¹ from Γ, where time reversal makes them meet, and 1.6 meV lower than the band there. Near Γ they part by 2αk, with a linear coefficient α of 0.41 eV Å along [0 0 1], 0.15 along [1 0 0], and next to nothing at right angles to both. The spins mix Rashba's pattern with Dresselhaus's. Their component along any one axis makes up at most 89% of their squared length, with each direction of k weighted by its splitting squared. Rashba's pattern makes up 82% of the spins' squared length, with the same weights."]}, "run_times": {"this_property": ["r²SCAN single point (14 atoms, 24 k-points): 15 s on 4 vCPUs (AMD EPYC).", "r²SCAN single point (14 atoms, 96 k-points): 13 s on 16 vCPUs (AMD EPYC).", "r²SCAN single point with band energies (14 atoms, 24 k-points, bands at 44 k-points): 12 s on 16 vCPUs (AMD EPYC).", "r²SCAN single point with band energies (14 atoms, 24 k-points, bands at 15 k-points): 24 s on 4 vCPUs (AMD EPYC).", "r²SCAN+SOC single point with band energies (14 atoms, 24 k-points, with a search for the band edges over many further k-points): 96 s on 16 vCPUs (AMD EPYC).", "Together these used 35 vCPU-minutes."]}}